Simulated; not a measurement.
{"title": "Selective deposition: MoCl₅ [molybdenum pentachloride] on a layer of the inhibitor BuSH [butanethiol] on bare CoSi₂(111), ending in a Si–Co–Si trilayer", "layer": {"each_molecule_binds_by": "BuSH → C₄H₉S* + H*", "molecules_in_the_full_cell": 4, "molecules_per_nm2": 3.6, "note": "The layer is taken as given here, whether or not it would form and last at a process's temperature."}, "notation": "A star marks what is bound to the surface, and an inhibitor's group is written as its formula in square brackets.", "series": [{"series": "Selective deposition: MoCl₅ [molybdenum pentachloride] on a layer of BuSH [butanethiol] on each surface", "what_changes": "the surface"}, {"series": "Selective deposition: each precursor on a layer of BuSH [butanethiol] on bare CoSi₂(111), ending in a Si–Co–Si trilayer", "what_changes": "the precursor"}, {"series": "Selective deposition: MoCl₅ [molybdenum pentachloride] on a layer of each inhibitor on bare CoSi₂(111), ending in a Si–Co–Si trilayer", "what_changes": "the inhibitor"}], "method": {"slab": "The slab was cut from the bulk crystal, with 3 Si–Co–Si trilayers. The lowest is held at the bulk's places. Learned potentials proposed the layer's packing. For this record DFT relaxed all but the 27 held atoms of the slab's 141 (Co₂₇Si₅₄C₁₆H₄₀S₄), in a periodic cell of 11.26 by 11.26 Å at 120° (1.10 nm²) that is 30 Å high. Those atoms and that height are the full layer's.", "dft": "Plane-wave PAW DFT, with a cutoff of 510 eV (around which the plane waves fade out), a 3×3 mesh of k-points shifted from Γ by 0.5 and 0.5 of a step, Gaussian smearing of 0.2 eV and a dipole correction. Each gas is one molecule in a box, at the same cutoff. Structures were converged on r²SCAN+rVV10's own forces, to 0.05 eV/Å, or at worst 0.1, unless a doubt says otherwise, by our optimiser, in which a learned potential only chooses the next point. Each energy is then a single point with a search for lower electronic states, magnetic ones included. The values in optB88-vdW and rev-vdW-DF2 are such single points on r²SCAN+rVV10's structures, and not those methods' own minima or saddles.", "search": "The structures were proposed by the potential PET-MAD (PET-MAD-S 1.6, learned from r²SCAN without spin), with D3(BJ) added. For binding, the whole precursor was dropped on the layer from up to 32 starts, and the lowest were briefly annealed with the layer. A reaction's own start counts as bound too, unless the potential's way in to it has a hump that would hinder it. A lower start behind such a hump is noted, or listed as a reaction if it binds by over 1.8 eV. Each search's energies count from the lowest, in DFT, of a few forms of the layer alone, among them any lower one that it had itself made. These reactions were searched, unless a note says otherwise: the sort that is fastest on the clean face and up to two others, at the roomiest places that the layer leaves, and the likeliest of a few sorts of attack on the inhibitor. For each, the precursor was lowered into the layer from up to 32 starts, held with its bonds half made, and annealed. The lowest structures were climbed to saddles, or scanned along those bonds. Where the top was low, the precursor was also drawn back out by stages, to look for a higher point on its way in. DFT then converged the best path's top and its products, but didn't follow the path between them. A saddle has a negative curvature in DFT along the reacting bonds, and may have soft unstable motions besides. Where none was reached, the top is a structure that springs held, without the springs' energy, which can lie above or below the true saddle. Where the way in has a top too, the values are for the one whose free energy at 500 K is estimated to be higher, and each rate takes whichever is higher by its own method and temperature. A second learned potential also annealed some of the best structures, and its structure is used where DFT found that clearly lower. A lower pose or path, or another reaction altogether, may exist.", "states": "All of these are r²SCAN+rVV10's, unless a key names another method. An atom's number is its place in the cell, and a bonded neighbour is any atom within about 1.3 times the sum of the covalent radii, which at a saddle can be a mere contact. Energies count from the surface before the step, with any arriving gas far away. Atoms' moments are Hirshfeld's. The dipole is the whole cell's, and is positive where its positive end is on top. The room above a site is the mean distance to the inhibitors' nearest heavy atom from points 1.5, 3 and 4.5 Å above it, each counted up to 6 Å. Positions are those of the precursor and the atoms that hold it, with the vacuum along +z.", "rates": "Rates are by transition-state theory, from each named method's energies on r²SCAN+rVV10's structures, with a value for each temperature. The spread is the range of the methods' logarithms. rev-vdW-DF2 and optB88-vdW are close kin, so their agreement shows little. Gases are ideal, with their translation, rigid rotation, symmetry number and spin. Vibrations from the clean face are r²SCAN+rVV10's harmonic ones for the same sort of state without the inhibitor, so they leave out any entropy that crowding takes. Estimated vibrations come from a rule of ours, which turns a gas's rigid motions into soft vibrations and is fitted to calculated ones, so their prefactors are only typical ones. On 919 calculated states, most of them outside that fit, it misses the free energy's thermal part by 12% on average (about 13-fold in a rate at 280 °C), and by far more with bulky ligands, so it's shifted to match a like calculated state where there is one. Every site is taken to cover 0.2 nm², to match the calculated one, to ignore its neighbours and to trap each molecule that strikes it while it's empty. Desorption follows from that by detailed balance. “At once” marks a constant over kT/h, about 10¹³ s⁻¹, where this theory fails and no spread is given. A reaction's rate is how fast an unreacted site is converted for good, if that were its only reaction. A product can fall back until its by-product leaves, or until a further step uses it up, which is assumed to take a second. Only the time that a site spends unreacted is counted, so a rate can exceed that step's. The rate includes the wait for a molecule, so it can't exceed the collisions, and methods that all reach that limit may still differ on the barrier. Tunnelling, other conformers and a weakly bound molecule's free gliding are left out, so the spread isn't the whole error. These are single steps on an ideal face, and not rates of growth."}, "known_errors": ["This method's transition states missed our check against measurements: r²SCAN+rVV10 put 18 of 19, mostly of small molecules on silicon and metals, lower against the gas than experiments do, and was off by 0.38 eV on average (76% of their mean size, or 3.7 decades in a rate at 250 °C), and rev-vdW-DF2 by 0.30 eV (59%). A second check judged r²SCAN+rVV10's mean errors by pass marks that we fixed beforehand. Its measurements are mostly of small molecules, and its desorptions mostly of weakly bound ones, near 200 K. The 55 free-energy barriers to desorption from metals were 22% off, mostly too high, which passes, but is no better than guessing one value for all (rev-vdW-DF2 was 30% off, mostly too low, and misses). Without Au and Ag r²SCAN+rVV10's error is 32%, which would miss. The 31 on bare oxides and graphite were 18% off, which passes (rev-vdW-DF2 was 29% off, and misses). The 20 prefactors of desorption were 1.5 decades off, mostly too high, which only just passes, but is no better than guessing one value for all. The 16 free-energy barriers to a first reaction on metals were 26% off, mostly too low, which misses (rev-vdW-DF2 was 26% off, mostly too low, and misses). The 14 free-energy barriers to a layer's decomposition on metals were 51% off, mostly too high, which misses, and is no better than guessing one value for all (rev-vdW-DF2 was 50% off, and misses). The worst was four times too high, in a perfect layer that left its fragments no free site, and 3 more layers gave no value. The 10 chances that a precursor reacts at a collision were 4.2 decades off, too high in 8, which misses, and is no better than guessing one value for all (rev-vdW-DF2 was 4.0 decades off, too high in 8, and misses). About half of those references are our estimates from the dose that saturates a face, whereas the calculation is for its best site. The 12 chances that H₂ or CH₄ reacts at a collision with a metal were 1.6 decades off, too high in 12, which passes (rev-vdW-DF2 was 1.0 decades off, too high in 10, and passes). The 43 full layers' densities were 27% off, which misses. On metals the outcome was right for 42 of 43 molecules that react on heating, and 18 of 27 that leave whole, which misses. Another 5 of its slowest cases hadn't ended. No rate was checked for a precursor of Mo, Ru or Hf, on a native oxide, or for any precursor on a layer.", "The layer is one packing in a small periodic cell, on an ideal slab, and a missing molecule repeats in every cell. A real layer has a range of gaps, and boundaries and dirt, and can spread aside to make room. A co-reactant can also change it, as by hydrolysing a silane's remaining ligands. So these numbers don't say whether a real film grows. No barrier in a layer has been checked against a measurement.", "Forty cases on layers were searched again, from another seed and with twice the effort. In r²SCAN+rVV10, 76 bound states moved by 0.06 eV on average (5% of the binding), and three were lower by 0.2 to 0.9 eV. 126 reactions' tops moved by 0.15 eV (13% of their mean distance from the gas's level): 12 were lower by 0.2 to 1.3 eV, and 14 higher by 0.2 to 1.0. So the fastest rate at 250 °C moved over a hundredfold on 17 of 75 faces. Both searches share their potentials and their rules for sites, and can miss the same path.", "Outside the rates, energies are electronic ones, extrapolated to no smearing, with no zero-point, thermal or entropy terms and no spin–orbit coupling. They hold for this slab and coverage, and the slab's size wasn't varied for this case.", "These are calculated steps on ideal slabs, and no forecast of whether or where a film grows, even where the methods agree. A rule that we built on such steps called 22 of 50 published cases of selective deposition rightly (44%), where always saying “no selectivity” gets 25."], "on_the_full_layer": {"the_layer_alone": {"room_above_the_roomiest_site_Å": 3.0, "work_function_eV": 3.21, "dipole_e_Å": 1.26}, "binding": {"doubts": ["Some of these results are doubtful; see the notes after them."], "value": {"quantity": "adsorption energy of the whole precursor, which is negative where it binds", "eV": {"r²SCAN+rVV10": -1.8, "optB88-vdW": -1.83, "rev-vdW-DF2": -1.49}, "agreement": "The slab's 3 methods with dispersion agree on the sign, and span 0.34 eV, or 19% of r²SCAN+rVV10's value."}, "held_by": "the charge that it has traded with the surface, with no bond or hydrogen bond, going by distances", "shortest_distances_Å": {"its Cl to an inhibitor's H": 2.54}, "height_of_its_Mo_above_the_undisturbed_layer's_highest_heavy_atom_Å": -0.5, "bader_charge_of_the_bound_molecule_e": -0.78, "notes_on_the_results": {"doubts": ["The bound precursor is partly or wholly an ion, with no bond to the face or the layer. Such ions repel, so this binding holds only for about one to a cell, and doesn't show that they would fill the sites. No hybrid checked that transfer of charge, which semilocal functionals tend to overstate."]}}, "reactions": [{"sort": "scission of its Mo–Cl bond", "equation": "MoCl₅ → MoCl₄* + Cl*"}, {"sort": "an attack at the S that anchors the inhibitor, with a ligand going to the face's Si", "equation": "[C₄H₉S]* + MoCl₅ → Cl* + [C₄H₉S]MoCl₄", "outcome": "DFT converged a saddle. On the way in between the inhibitors, the potential found no hump that lay above both its own top of the reaction and a level 1.1 eV under the gas.", "doubts": ["Some of these results are doubtful; see the notes after them."], "values": [{"quantity": "energy of the saddle, from the layer and the gas apart", "eV": {"r²SCAN+rVV10": -0.04, "optB88-vdW": 0.1, "rev-vdW-DF2": 0.4}, "agreement": "The slab's 3 methods with dispersion disagree on the sign, and span 0.44 eV, about a value near zero."}, {"quantity": "barrier, from the bound precursor to the saddle", "eV": {"r²SCAN+rVV10": 1.76, "optB88-vdW": 1.93, "rev-vdW-DF2": 1.89}, "agreement": "The slab's 3 methods with dispersion span 0.17 eV, or 10% of r²SCAN+rVV10's value."}, {"quantity": "reaction energy with all the products on the surface, from the layer and the gas apart", "eV": {"r²SCAN+rVV10": -1.36, "optB88-vdW": -0.99, "rev-vdW-DF2": -0.72}, "agreement": "The slab's 3 methods with dispersion agree on the sign, and span 0.64 eV, or 47% of r²SCAN+rVV10's value."}, {"quantity": "reaction energy with its last product in the gas, from the layer and the gas apart", "eV": {"r²SCAN+rVV10": 0.18, "optB88-vdW": 0.29, "rev-vdW-DF2": 0.21}, "agreement": "The slab's 3 methods with dispersion agree on the sign, and span 0.11 eV, or 61% of r²SCAN+rVV10's value."}], "states": [{"state": "the reaction's top", "energy_eV": -0.04, "lengths_Å": {"Mo142–S101": 2.6, "Mo142–Cl143": 3.37, "Cl143–Si74": 3.28}, "height_of_its_Mo_above_the_undisturbed_layer's_highest_heavy_atom_Å": -2.6, "other_changes_among_the_surface's_own_bonds": "Si76–S116 and Si78–S86 formed, and Si76–S86 parted", "bonded_neighbours_Å": {"Si74": "H141 1.77, Co69 2.19, Co65 2.22, Co66 2.22, Si56 2.52, Si57 2.56, Si62 2.65", "S101": "C100 1.84, Si79 2.21, Co65 2.34, Mo142 2.60", "Mo142": "Cl145 2.29, Cl146 2.32, Cl147 2.35, Cl144 2.49, S101 2.60", "Cl143": "none"}, "bader_charges_e": {"Si74": 0.87, "S101": -0.67, "Mo142": 1.68, "Cl143": -0.69}, "moments_muB": {"cell": 2.64, "Si74": 0.0, "S101": 0.04, "Mo142": 2.1, "Cl143": 0.01}, "work_function_eV": 5.19, "dipole_e_Å": 0.04}, {"state": "the products on the surface", "energy_eV": -1.36, "lengths_Å": {"Mo142–S101": 2.51, "Mo142–Cl143": 4.87, "Cl143–Si74": 3.69}, "height_of_its_Mo_above_the_undisturbed_layer's_highest_heavy_atom_Å": -2.9, "other_changes_among_the_surface's_own_bonds": "Si76–S116 and Si78–S86 formed, and Si76–S86 parted", "bonded_neighbours_Å": {"Si74": "H141 1.70, Co69 2.19, Co66 2.20, Co65 2.21, Si57 2.51, Si56 2.55, Si62 2.57", "S101": "C100 1.84, Si79 2.21, Co65 2.34, Mo142 2.51", "Mo142": "Cl146 2.36, Cl145 2.36, Cl147 2.38, Cl144 2.47, S101 2.51, S131 2.59", "Cl143": "Si77 2.17"}, "bader_charges_e": {"Si74": 0.92, "S101": -0.69, "Mo142": 1.63, "Cl143": -0.73}, "moments_muB": {"cell": 2.9, "Si74": 0.0, "S101": 0.05, "Mo142": 2.2, "Cl143": 0.0}, "work_function_eV": 5.22, "dipole_e_Å": 0.01}, {"state": "the surface without what leaves", "energy_eV": 0.18, "lengths_Å": {"Cl143–Si74": 3.27}, "bonded_neighbours_Å": {"Si74": "H141 1.72, Co66 2.18, Co69 2.20, Co65 2.23, Si57 2.50, Si56 2.55, Si62 2.60", "Cl143": "Si79 2.19, Co65 2.46"}, "bader_charges_e": {"Si74": 0.87, "Cl143": -0.7}, "work_function_eV": 3.45, "dipole_e_Å": 1.11}], "notes_on_the_results": {"doubts": ["The surface without what leaves was built afresh from the undisturbed layer, which gave a lower form than the search's own. No path to that form was searched.", "Bonds that the equation doesn't show have changed in the products on the surface (Si77–S116 parted), and its energy includes that."]}}], "note_on_the_rates": "They have each molecule wait as the bound ion, whose coverage isn't known. For the gas meeting an empty site, which is an upper limit, the fastest has a log10 rate of 0.9 per site per second at 250 °C in r²SCAN+rVV10.", "rates": {"celsius": [250, 400, 550], "gas_pressure_Pa": 10, "log10_collisions_with_a_site_per_second": [4.1, 4.1, 4.0], "the_whole_molecule": {"vibrations": "estimated", "entropy_of_adsorption_J_per_mol_K_at_400_C_and_1_bar": -172, "desorption": {"log10_prefactor_per_second_at_400_C": 16.8, "arrhenius_activation_energy_eV_at_400_C": {"r²SCAN+rVV10": 1.65, "rev-vdW-DF2": 1.35, "optB88-vdW": 1.69}, "log10_rate_constant_per_second": {"r²SCAN+rVV10": [0.9, 4.5, 6.7], "rev-vdW-DF2": [3.8, 6.7, 8.6], "optB88-vdW": [0.5, 4.2, 6.5], "spread": [3.3, 2.5, 2.1]}}, "log10_share_of_sites_taken_if_it_did_not_react": {"r²SCAN+rVV10": [0.0, -0.5, -2.7], "rev-vdW-DF2": [-0.2, -2.7, -4.5], "optB88-vdW": [0.0, -0.4, -2.4], "spread": [0.2, 2.3, 2.1]}}, "reactions": [{"equation": "MoCl₅ → MoCl₄* + Cl*"}, {"equation": "[C₄H₉S]* + MoCl₅ → Cl* + [C₄H₉S]MoCl₄, where the inhibitor's group is in square brackets", "vibrations": "estimated", "over_its_transition_state_from_the_bound_molecule": {"log10_prefactor_per_second_at_400_C": 11.2, "arrhenius_activation_energy_eV_at_400_C": {"r²SCAN+rVV10": 1.76, "rev-vdW-DF2": 1.9, "optB88-vdW": 1.94}, "log10_rate_constant_per_second": {"r²SCAN+rVV10": [-5.8, -2.0, 0.4], "rev-vdW-DF2": [-7.1, -3.0, -0.4], "optB88-vdW": [-7.4, -3.3, -0.6], "spread": [1.6, 1.3, 1.0]}}, "log10_reverse_rate_constant_per_second": {"r²SCAN+rVV10": [-0.1, 2.9, 4.8], "rev-vdW-DF2": [1.9, 4.4, 6.0], "optB88-vdW": [2.1, 4.6, 6.2], "spread": [2.2, 1.7, 1.4]}, "log10_chance_that_a_colliding_molecule_reacts_before_it_leaves": {"r²SCAN+rVV10": [-6.7, -6.5, -6.3], "rev-vdW-DF2": [-10.9, -9.7, -9.0], "optB88-vdW": [-8.0, -7.5, -7.1], "spread": [4.2, 3.2, 2.7]}, "log10_rate_per_site_per_second_if_it_were_the_only_reaction": {"r²SCAN+rVV10": [-5.8, -2.5, -2.3], "rev-vdW-DF2": [-7.2, -5.7, -4.9], "optB88-vdW": [-7.4, -3.7, -3.1], "spread": [1.6, 3.2, 2.6]}}]}}, "on_the_layer_with_one_molecule_missing": {"the_layer_alone": {"room_above_the_roomiest_site_Å": 3.1, "work_function_eV": 3.53, "dipole_e_Å": 1.06}, "binding": {"value": {"quantity": "adsorption energy of the whole precursor, which is negative where it binds", "eV": {"r²SCAN+rVV10": -2.59, "optB88-vdW": -2.16, "rev-vdW-DF2": -1.97}, "agreement": "The slab's 3 methods with dispersion agree on the sign, and span 0.62 eV, or 24% of r²SCAN+rVV10's value."}, "held_by": "bonding of its Cl to the face's Si", "shortest_distances_Å": {"its Cl to the face's Si": 2.23}, "height_of_its_Mo_above_the_undisturbed_layer's_highest_heavy_atom_Å": -3.8, "bader_charge_of_the_bound_molecule_e": -1.75}, "reactions": [{"sort": "scission of its Mo–Cl bond", "equation": "MoCl₅ → MoCl₄* + Cl*", "outcome": "Its products didn't keep their bonds as DFT relaxed them."}], "not_searched": ["No further reaction was searched, since in the learned potential the precursor reacts freely with the face itself."], "rates": {"celsius": [250, 400, 550], "gas_pressure_Pa": 10, "log10_collisions_with_a_site_per_second": [4.1, 4.1, 4.0], "the_whole_molecule": {"vibrations": "estimated", "entropy_of_adsorption_J_per_mol_K_at_400_C_and_1_bar": -210, "desorption": {"log10_prefactor_per_second_at_400_C": 18.9, "arrhenius_activation_energy_eV_at_400_C": {"r²SCAN+rVV10": 2.5, "rev-vdW-DF2": 1.88, "optB88-vdW": 2.08}, "log10_rate_constant_per_second": {"r²SCAN+rVV10": [-5.2, 0.2, 3.5], "rev-vdW-DF2": [0.7, 4.7, 7.3], "optB88-vdW": [-1.2, 3.3, 6.1], "spread": [5.9, 4.5, 3.8]}}, "log10_share_of_sites_taken_if_it_did_not_react": {"r²SCAN+rVV10": [0.0, 0.0, -0.1], "rev-vdW-DF2": [0.0, -0.7, -3.3], "optB88-vdW": [0.0, -0.1, -2.1], "spread": [0.0, 0.7, 3.2]}}}, "notes_on_the_results": {"doubts": ["No reaction with lasting products was found, which doesn't show that there is none."]}}, "run_times": ["annealing of the layer with the learned potential PET-MAD and D3(BJ), 2 runs (126 to 141 atoms): 300 to 588 s each on 16 vCPUs (AMD EPYC, Intel Xeon).", "search for the precursor's poses on the layer with the learned potential PET-MAD and D3(BJ), 2 runs (132 to 147 atoms): 610 to 673 s each on 16 vCPUs (Intel Xeon).", "search for the precursor's reaction in the layer with the learned potential PET-MAD and D3(BJ), 3 runs (132 to 147 atoms): 2,720 to 4,461 s each on 16 vCPUs (AMD EPYC, Intel Xeon).", "r²SCAN+rVV10 relaxation of a molecule in the DFT code, with the learned potential PET-MAD choosing the steps (6 atoms): 102 s on 8 vCPUs (AMD EPYC).", "r²SCAN+rVV10 single point of a molecule in the DFT code, with a search for lower electronic states (6 atoms): 49 s on 8 vCPUs (AMD EPYC).", "r²SCAN+rVV10 relaxation, with the learned potential PET-MAD choosing the steps, 3 runs (147 atoms): 280 to 662 s each on 32 vCPUs (AMD EPYC, Intel Xeon).", "anneals by molecular dynamics, and relaxations with a learned potential, and not DFT, 7 runs (132 to 147 atoms): 64 to 225 s each on one shared H100.", "r²SCAN+rVV10 single point, with a search for lower electronic states, 5 runs (147 atoms): 239 to 280 s each on 32 vCPUs (AMD EPYC).", "r²SCAN+rVV10 relaxation, with the learned potential PET-MAD choosing the steps, 9 runs (126 to 141 atoms): 85 to 1,846 s each on 16 vCPUs (AMD EPYC, Intel Xeon).", "r²SCAN+rVV10 single point, with a search for lower electronic states, 7 runs (126 to 141 atoms): 410 to 1,190 s each on 16 vCPUs (AMD EPYC, Intel Xeon).", "r²SCAN+rVV10 search for a saddle in the DFT code, with the learned potential PET-MAD choosing the steps, 2 runs (147 atoms): 477 to 1,517 s each on 32 vCPUs (AMD EPYC, Intel Xeon).", "r²SCAN+rVV10 relaxation of a molecule in the DFT code, with the learned potential PET-MAD choosing the steps (19 atoms): 113 s on 16 vCPUs (AMD EPYC).", "r²SCAN+rVV10 single point of a molecule in the DFT code, with a search for lower electronic states (19 atoms): 72 s on 16 vCPUs (Intel Xeon).", "rev-vdW-DF2 single point, with a search for lower electronic states, 7 runs (126 to 141 atoms): 245 to 858 s each on 16 vCPUs (AMD EPYC, Intel Xeon).", "optB88-vdW single point, with a search for lower electronic states, 7 runs (126 to 141 atoms): 277 to 417 s each on 16 vCPUs (AMD EPYC, Intel Xeon).", "rev-vdW-DF2 single point of a molecule in the DFT code, with a search for lower electronic states (6 atoms): 35 s on 8 vCPUs (AMD EPYC).", "optB88-vdW single point of a molecule in the DFT code, with a search for lower electronic states (6 atoms): 52 s on 8 vCPUs (AMD EPYC).", "rev-vdW-DF2 single point, with a search for lower electronic states, 5 runs (147 atoms): 170 to 344 s each on 32 vCPUs (AMD EPYC, Intel Xeon).", "optB88-vdW single point, with a search for lower electronic states, 5 runs (147 atoms): 165 to 507 s each on 32 vCPUs (AMD EPYC, Intel Xeon).", "rev-vdW-DF2 single point of a molecule in the DFT code, with a search for lower electronic states (19 atoms): 118 s on 16 vCPUs (Intel Xeon).", "optB88-vdW single point of a molecule in the DFT code, with a search for lower electronic states (19 atoms): 121 s on 16 vCPUs (Intel Xeon).", "r²SCAN+rVV10 search for a saddle in the DFT code, with the learned potential PET-MAD choosing the steps, 2 runs (132 atoms): 1,855 to 2,835 s each on 16 vCPUs (AMD EPYC)."]}